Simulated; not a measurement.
{"material": "amorphous SiO₂/largely crystalline HfO₂ with an oxide layer of 50% La and 50% U", "family": "dipole layers between amorphous silica and largely crystalline hafnia", "design": {"dopant": "U", "codopant": "La", "share": 50}, "added_cations_1e14_per_cm2": {"La": 3.63, "U": 3.63}, "method": "Learned potentials made this structure. NEP89 quenched the two films, and PET-MAD relaxed them, and then, with every mass set to 25 u, melted the middle of the stack at 5000 K, held it at 3200 K for 4.5 ps, cooled it to 1400 K in 9 ps and then to 100 K, and relaxed it. r²SCAN at 500 eV (PAW, Γ point, dipole correction) then relaxed it for up to 12 steps, towards 0.12 eV/Å. Atoms tagged 0 stayed where the potentials put them, and those tagged 2 moved as one body. The undoped stacks' and crystalline oxides' values were calculated beforehand in the DFT code, with the same PAW files. A threshold shift is the vacuum step of a blank, which is the same stack with a layer of HfO₂, less this stack's.", "check_against_measurements": "This method missed its check: for six elements, differences between mean shifts were 0.32 V off, where 0.25 was allowed and predicting no change gives 0.44. That supports a large change's direction, and not its size. The other quantities are unchecked. No measured shift was compared for U.", "limits": "There is no silicon channel, gate metal or fixed charge, and the layer was put at the interface by hand. The potentials have no explicit long-range electrostatics. PET-MAD's energies favour large dipoles more than r²SCAN's do, so it probably exaggerates differences between layers. The slab's free faces can set its gap. The melt's height is fixed by an assumed volume for each oxide, which the added thickness mostly repeats.", "note": "This is one small glass. Its step scatters from glass to glass by 0.6 to 1.2 V, depending on the layer, so only the mean of many is a prediction. A state's shares are as the DFT code divides it among the atoms, and another division would give other shares.", "zero_of_the_shifts": "The blank only adds HfO₂ to HfO₂, which should shift nothing, yet its vacuum step lies 0.26 ± 0.05 V from that of the stack with no layer, for an unknown cause. So the zero of these shifts is unsure by about that much, and those from the blank were mostly more negative than the measured ones.", "threshold_shift_of_all_cells_V": {"mean": -0.339, "standard_error": 0.064, "cells": 125, "mean_from_the_stack_with_no_layer": -0.081}, "r2SCAN": {"vacuum_step_hafnia_less_silica_eV": -0.497, "slab_gap_eV": 1.484, "highest_filled_state_shares": {"O": 0.94, "Si": 0.0, "Hf": 0.06, "U": 0.0, "La": 0.0}, "lowest_empty_state_shares": {"O": 0.09, "Si": 0.01, "Hf": 0.0, "U": 0.9, "La": 0.0}, "threshold_shift_V": -0.779, "largest_force_left_eV_per_angstrom": 0.076, "dopants": {"La": {"effective_coordination_number": 4.55, "oxygen_bond_angstrom": 2.391, "share_of_its_oxygens_on_Si": 0.63, "share_of_its_oxygens_on_Hf": 0.58}, "U": {"effective_coordination_number": 3.38, "oxygen_bond_angstrom": 1.936, "share_of_its_oxygens_on_Si": 0.2, "share_of_its_oxygens_on_Hf": 0.67}}, "Si_O_Si_bridges": 38, "oxygens_on_one_Si": 20, "O_O_bonds": 0}, "structure_from_the_learned_potentials": {"cell_angstrom": [10.5, 10.5, 30.0], "elements": "O O O O O O Si O Si Si Si O O O O O Si Si Si O O O O O O Si Si Si O O O Si O O O O Si O O O O Si O O O O Si Si O O Si Si O O Si O O O O O Si Si Si Si O O O Si O O O Si O O Hf O O Hf Hf Hf O O O Hf O O O O Hf O O O Hf O O Hf O O O O Hf O Hf O O Hf O O O O O O Hf Hf Hf O Hf Hf O O O Hf Hf O Hf O O O Hf O Hf O O O O O O O O Hf Hf O O Hf U O O O O O La O O O O U O La O U U La O La O O O O O O", "tags": "01000110010010111010110110011101111010000110111101110000110000011010101022221112112112212212212122211122122221112211111112221112121121212122221111111111111111111111111111", "positions_angstrom": [[2.609, 7.785, 8.186], [7.326, 4.89, 11.403], [5.663, 5.964, 8.403], [4.306, 8.141, 6.238], [8.296, 1.01, 6.075], [2.62, 9.388, 17.442], [8.304, 10.359, 13.977], [8.242, 5.737, 7.398], [5.286, 4.387, 8.337], [0.965, 5.878, 11.049], [10.488, 8.053, 6.352], [6.395, 3.799, 7.328], [9.305, 9.133, 14.176], [2.153, 3.563, 5.618], [5.187, 3.733, 9.78], [1.235, 9.818, 9.413], [10.001, 4.338, 16.121], [8.825, 5.439, 5.912], [1.279, 8.227, 8.995], [3.838, 4.085, 7.675], [4.581, 0.929, 10.181], [2.124, 5.887, 12.173], [0.274, 1.742, 5.908], [5.335, 3.342, 12.466], [0.592, 1.422, 13.265], [6.728, 1.001, 6.405], [0.624, 3.317, 6.152], [3.172, 10.072, 16.073], [7.965, 6.61, 9.637], [9.415, 10.16, 10.494], [6.477, 1.127, 8.033], [5.684, 0.268, 9.199], [0.42, 4.878, 17.276], [6.772, 10.131, 10.236], [4.723, 5.762, 11.787], [6.797, 8.0, 7.422], [0.202, 3.528, 9.29], [1.538, 8.068, 5.834], [9.853, 0.628, 8.102], [2.889, 5.972, 6.163], [6.051, 10.086, 5.981], [3.555, 6.673, 12.556], [0.504, 1.973, 9.857], [4.785, 4.361, 5.258], [0.31, 3.686, 14.866], [1.259, 4.466, 10.178], [4.602, 2.62, 13.822], [10.49, 0.386, 9.544], [9.567, 6.902, 5.614], [9.224, 4.126, 9.636], [8.006, 9.791, 11.274], [8.582, 5.381, 10.521], [9.976, 4.324, 5.582], [4.895, 9.647, 8.303], [7.15, 6.618, 8.215], [6.222, 2.207, 5.421], [7.994, 0.43, 12.468], [1.157, 7.263, 10.263], [7.487, 4.775, 5.149], [0.604, 3.731, 7.707], [3.409, 4.463, 6.141], [5.507, 8.925, 6.984], [6.265, 3.812, 5.707], [5.977, 4.864, 12.292], [1.977, 10.372, 15.033], [0.049, 7.833, 8.004], [6.423, 5.288, 13.803], [2.859, 7.511, 6.603], [9.873, 5.826, 11.453], [9.984, 9.557, 6.003], [8.679, 1.091, 14.988], [9.77, 0.587, 6.496], [8.905, 3.54, 22.837], [1.912, 8.791, 22.844], [7.155, 10.205, 23.322], [3.655, 1.145, 24.851], [2.024, 3.283, 19.299], [3.887, 9.53, 19.288], [1.622, 2.017, 20.96], [5.407, 2.292, 24.425], [9.034, 3.1, 16.742], [9.042, 5.348, 19.187], [3.661, 8.836, 24.802], [8.697, 0.744, 17.112], [10.279, 2.897, 20.402], [1.908, 6.069, 23.034], [7.158, 6.396, 24.846], [4.053, 3.776, 14.762], [7.157, 4.955, 23.321], [1.908, 3.542, 22.84], [5.278, 9.431, 17.693], [5.41, 3.538, 22.838], [3.656, 10.204, 23.326], [1.886, 6.071, 19.222], [8.907, 8.789, 22.84], [5.935, 0.056, 16.145], [0.159, 6.396, 24.849], [5.406, 0.818, 23.037], [7.158, 1.146, 24.847], [0.198, 0.44, 16.99], [6.353, 7.757, 17.991], [2.054, 0.748, 19.25], [8.906, 2.293, 24.422], [3.658, 3.587, 24.796], [3.488, 5.74, 21.145], [1.909, 7.54, 24.426], [1.908, 0.819, 23.036], [0.157, 1.147, 24.849], [3.659, 6.394, 24.847], [3.58, 2.281, 21.214], [6.882, 1.673, 16.981], [7.101, 2.554, 20.431], [0.157, 10.206, 23.325], [3.658, 4.955, 23.32], [1.841, 6.934, 21.011], [7.15, 0.192, 21.29], [5.36, 1.45, 20.96], [3.409, 2.243, 18.192], [7.306, 5.64, 21.176], [3.782, 6.57, 14.135], [6.345, 4.139, 16.215], [5.408, 7.541, 24.422], [1.907, 2.292, 24.424], [0.156, 8.837, 24.8], [4.049, 5.641, 19.067], [4.091, 10.188, 21.175], [3.982, 0.951, 16.564], [8.907, 0.816, 23.034], [0.452, 4.617, 19.255], [5.406, 8.79, 22.838], [4.781, 5.622, 15.538], [2.11, 8.686, 19.943], [5.408, 6.067, 23.032], [4.755, 0.997, 19.09], [7.155, 8.838, 24.797], [6.074, 5.834, 18.575], [7.157, 3.589, 24.798], [0.198, 0.428, 21.23], [0.154, 3.588, 24.796], [0.157, 4.956, 23.322], [8.908, 7.541, 24.425], [8.908, 6.068, 23.035], [0.278, 5.516, 21.227], [8.781, 1.396, 20.865], [1.117, 1.763, 14.951], [1.933, 2.38, 16.553], [7.657, 8.407, 11.996], [3.692, 8.198, 12.078], [6.791, 9.73, 14.379], [7.656, 9.585, 16.866], [7.96, 7.351, 14.339], [5.793, 1.721, 14.477], [9.07, 0.575, 19.081], [3.552, 1.647, 13.056], [4.647, 3.682, 18.676], [8.718, 6.838, 20.733], [10.28, 7.934, 20.578], [4.897, 9.914, 12.792], [8.292, 3.137, 13.383], [7.481, 3.343, 14.94], [0.668, 9.769, 18.709], [3.504, 2.772, 10.807], [8.85, 5.254, 15.404], [7.182, 3.896, 18.592], [4.354, 9.48, 15.114], [3.701, 5.807, 17.1], [10.243, 8.435, 17.948], [4.62, 7.667, 19.283], [6.268, 7.029, 16.048], [7.716, 8.012, 19.414]]}, "structure_after_r2SCAN": {"cell_angstrom": [10.5, 10.5, 30.0], "elements": "O O O O O O Si O Si Si Si O O O O O Si Si Si O O O O O O Si Si Si O O O Si O O O O Si O O O O Si O O O O Si Si O O Si Si O O Si O O O O O Si Si Si Si O O O Si O O O Si O O Hf O O Hf Hf Hf O O O Hf O O O O Hf O O O Hf O O Hf O O O O Hf O Hf O O Hf O O O O O O Hf Hf Hf O Hf Hf O O O Hf Hf O Hf O O O Hf O Hf O O O O O O O O Hf Hf O O Hf U O O O O O La O O O O U O La O U U La O La O O O O O O", "tags": "01000110010010111010110110011101111010000110111101110000110000011010101022221112112112212212212122211122122221112211111112221112121121212122221111111111111111111111111111", "positions_angstrom": [[2.609, 7.785, 8.186], [7.366, 4.898, 11.284], [5.663, 5.964, 8.403], [4.306, 8.141, 6.238], [8.296, 1.01, 6.075], [2.805, 9.535, 17.311], [8.422, 10.56, 13.835], [8.242, 5.737, 7.398], [5.286, 4.387, 8.337], [1.033, 5.928, 11.04], [10.488, 8.053, 6.352], [6.395, 3.799, 7.328], [9.476, 9.38, 14.003], [2.153, 3.563, 5.618], [5.192, 3.733, 9.774], [1.3, 9.857, 9.336], [10.252, 4.513, 15.942], [8.825, 5.439, 5.912], [1.286, 8.253, 8.98], [3.838, 4.085, 7.675], [4.687, 0.906, 10.26], [2.238, 5.967, 12.117], [0.274, 1.742, 5.908], [5.372, 3.514, 12.43], [0.75, 1.604, 13.149], [6.728, 1.001, 6.405], [0.624, 3.317, 6.152], [3.35, 10.227, 15.949], [8.016, 6.657, 9.607], [9.528, 10.155, 10.48], [6.477, 1.127, 8.033], [5.723, 0.244, 9.202], [0.651, 5.06, 17.11], [6.878, 10.074, 10.124], [4.844, 5.939, 11.67], [6.797, 8.0, 7.422], [0.253, 3.557, 9.294], [1.538, 8.068, 5.834], [9.853, 0.628, 8.102], [2.889, 5.972, 6.163], [6.051, 10.086, 5.981], [3.66, 6.809, 12.454], [0.565, 1.999, 9.829], [4.785, 4.361, 5.258], [0.576, 3.893, 14.679], [1.316, 4.51, 10.161], [4.726, 2.816, 13.828], [10.556, 0.414, 9.515], [9.567, 6.902, 5.614], [9.281, 4.159, 9.613], [8.088, 9.832, 11.204], [8.647, 5.423, 10.48], [9.976, 4.324, 5.582], [4.895, 9.647, 8.303], [7.15, 6.618, 8.215], [6.222, 2.207, 5.421], [8.026, 0.549, 12.314], [1.161, 7.326, 10.269], [7.487, 4.775, 5.149], [0.604, 3.731, 7.707], [3.409, 4.463, 6.141], [5.507, 8.925, 6.984], [6.265, 3.812, 5.707], [6.052, 5.007, 12.206], [2.17, 10.526, 14.892], [0.049, 7.833, 8.004], [6.578, 5.45, 13.684], [2.859, 7.511, 6.603], [9.932, 5.855, 11.432], [9.984, 9.557, 6.003], [8.78, 1.299, 14.832], [9.77, 0.587, 6.496], [9.133, 3.639, 22.665], [2.14, 8.89, 22.672], [7.383, 10.303, 23.15], [3.883, 1.244, 24.679], [2.226, 3.428, 19.137], [4.112, 9.71, 19.151], [1.847, 2.149, 20.797], [5.635, 2.39, 24.253], [9.302, 3.259, 16.564], [9.284, 5.547, 19.02], [3.888, 8.935, 24.63], [8.914, 0.963, 16.983], [10.511, 3.058, 20.265], [2.136, 6.168, 22.862], [7.386, 6.494, 24.674], [4.253, 3.981, 14.792], [7.384, 5.053, 23.149], [2.135, 3.64, 22.668], [5.474, 9.604, 17.546], [5.638, 3.637, 22.666], [3.884, 10.302, 23.154], [2.117, 6.23, 19.077], [9.134, 8.888, 22.668], [6.135, 0.271, 16.039], [0.386, 6.494, 24.676], [5.633, 0.916, 22.864], [7.385, 1.245, 24.675], [0.399, 0.577, 16.855], [6.589, 7.968, 17.856], [2.302, 0.895, 19.1], [9.134, 2.391, 24.25], [3.886, 3.685, 24.624], [3.727, 5.925, 20.983], [2.137, 7.639, 24.254], [2.135, 0.917, 22.864], [0.384, 1.245, 24.677], [3.887, 6.492, 24.675], [3.804, 2.469, 20.999], [7.09, 1.897, 16.866], [7.33, 2.713, 20.286], [0.385, 10.304, 23.153], [3.885, 5.053, 23.148], [2.066, 7.088, 20.865], [7.378, 0.345, 21.126], [5.591, 1.625, 20.823], [3.637, 2.416, 18.068], [7.544, 5.772, 20.987], [3.953, 6.735, 14.023], [6.585, 4.366, 16.09], [5.636, 7.64, 24.25], [2.135, 2.39, 24.252], [0.384, 8.936, 24.628], [4.293, 5.861, 18.92], [4.297, 10.357, 21.03], [4.156, 1.107, 16.442], [9.135, 0.914, 22.862], [0.708, 4.774, 19.083], [5.633, 8.888, 22.665], [4.998, 5.853, 15.442], [2.339, 8.831, 19.786], [5.636, 6.165, 22.86], [4.999, 1.173, 18.944], [7.382, 8.936, 24.625], [6.311, 6.036, 18.398], [7.385, 3.687, 24.626], [0.423, 0.555, 21.059], [0.382, 3.687, 24.623], [0.385, 5.055, 23.15], [9.136, 7.64, 24.253], [9.136, 6.167, 22.862], [0.482, 5.685, 21.055], [9.006, 1.559, 20.734], [1.351, 1.946, 14.808], [2.139, 2.552, 16.419], [7.759, 8.464, 11.963], [3.744, 8.333, 11.962], [6.947, 9.907, 14.286], [7.866, 9.808, 16.76], [8.2, 7.534, 14.224], [5.947, 1.906, 14.396], [9.296, 0.766, 18.932], [3.589, 1.884, 13.135], [4.85, 3.895, 18.508], [8.969, 6.976, 20.576], [10.514, 8.106, 20.4], [4.996, 10.0, 12.727], [8.489, 3.348, 13.248], [7.682, 3.53, 14.808], [0.881, 9.918, 18.585], [3.535, 2.789, 10.829], [9.075, 5.414, 15.247], [7.395, 4.091, 18.462], [4.543, 9.636, 15.012], [3.919, 6.127, 16.981], [10.523, 8.569, 17.783], [4.893, 7.866, 19.18], [6.506, 7.247, 15.907], [7.969, 8.172, 19.288]]}, "run_times": ["melt and quench of 2 cells with the learned potential PET-MAD, 64 runs (170 atoms): 2,102 to 7,234 s each on 4 vCPUs (AMD EPYC, Intel Xeon).", "r²SCAN relaxation, 128 runs (170 atoms): 391 to 4,549 s each on 16 vCPUs (AMD EPYC, Intel Xeon).", "HSE06 single point, 4 runs (170 atoms): 601 to 2,364 s each on 16 vCPUs (AMD EPYC, Intel Xeon)."]}